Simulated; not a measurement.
{"material": "amorphous HfSiO₄", "defect": "Te in place of Hf", "method": "These results are calculated by density functional theory, in the hybrid HSE06 unless a key names another functional. The film is modelled by 6 periodic cells, with no surface, which were chosen from 8 for a low energy, a wide gap and few dangling bonds. First the learned potential PET-MAD-S 1.6 quenched them from the melt at about 70 K/ps, with springs to keep hot anions from pairing. r²SCAN then aged each by keeping whichever of over 100 local disturbances lowered it, and r²SCAN+rVV10 relaxed it to zero stress. Plain r²SCAN then relaxed its atoms once more. Each site is a random Hf atom of a cell. The film only relaxes about the defect, and isn't melted or annealed with it, so an impurity that was there during growth may be bonded otherwise. Our plane-wave PAW DFT code relaxed each charge at fixed volume and spin, first in r²SCAN (500 eV) from distorted starts and from the neighbouring charges' structures, and then in HSE06 (450 eV) from the best of those, at Γ. Spin–orbit coupling and zero-point motion are left out. Charged cells have Kumagai and Oba's correction, and vertical levels that of Gake et al., both in our own code, with the film's dielectric constants from perturbation theory in r²SCAN, at Γ in one to three of its cells.", "known_error": "In our tests, mostly on vacancies, H and main-group guests in oxides and nitrides, a site's thermodynamic level in HSE06 moved by 0.05 eV in VASP at the same structures (root mean square), by 0.2 in a cell four times as large, and by 0.2 with 60% more starts, which moved a mean of six sites by 0.1. Most hardly moved, and a few by 1 eV or more. Those starts moved HSE06's vertical levels by 0.4 eV, and formation energies in both HSE06 and r²SCAN by 0.2, apart from two sites in Si₃N₄. Where we compared them, HSE06's gaps of such cells lay from about 1.5 eV under measured ones (SiO₂ and AlN) to about 1 over (Nb₂O₅), so whether a level near an edge is in a real film's gap isn't settled.", "check_against_measurements": "In HSE06, eleven vertical levels in amorphous oxides were 0.9 eV from measured absorption, photoemission and detrapping energies (root mean square), which misses our bar of 0.6, though an absorption also has the attraction that these leave out. The error in a change was 1.2 eV, against 2.1 for predicting none. HSE06's thermodynamic levels in two silicate glasses failed against redox potentials in melts: under 80% of pairs were in order, and changes were worse than predicting none. A melt compensates each charge and these cells don't, and the errors follow the defect's charge, by about 1 eV for each unit.", "definitions": "A level is the Fermi level at which two relaxed charges are equal in energy, whatever barrier lies between them. A vertical level keeps the atoms of its first charge, and has no attraction between electron and hole. Each method's edges are its own highest filled and lowest empty levels of the same cell with nothing added. They can be tail states, and they and the film's own traps can lie on the miscoordinated atoms that a fast quench leaves. U is the level at which a charge gains an electron less that at which it loses one. It is given only at sites where every carrier is on or beside the defect, and the spin on the Te changes in both steps with no bond between anions made or broken, so its mean needn't be the difference of the mean levels. A carrier counts as spread if under about half of it lies in a sphere of 15 atoms' volume. So small a cell can't hold a shallow, hydrogen-like state. A state with no unpaired electron is spin-restricted. Each method has its own state of each charge, which is the lowest that it found, except that one with a spread carrier has to be 0.7 eV lower to count, and one with a carrier trapped elsewhere 0.5 eV. Charges that weren't tried can be lower, as the film itself can trap further carriers. A bond is any contact within 0.45 Å of the covalent radii's sum that no third atom bridges at over 80°. Formation energies have the Fermi level at the method's own valence edge, and exchange atoms with trigonal Te and hcp Hf. They leave out what the glass itself gained, where undoing the defect shows a gain. If the Te held all the change, its formal valence would be the charge plus 4. An atom's spin or share is that in its Voronoi cell.", "charges_tried": ["+2", "+1", "0", "−1"], "site": "5 of 6", "place_angstrom": [7.26, 10.35, 9.0], "bonds_of_the_Hf_that_was_there_in_r2scan": "O at 2.00, O at 2.07, O at 2.08, O at 2.14, O at 2.19, O at 2.21, O at 2.38 Å", "the_host_cells_atoms_by_number_of_bonds_in_r2scan": {"Hf": {"5": 5, "6": 9, "7": 4}, "O": {"2": 40, "3": 29, "4": 3}, "Si": {"4": 18}}, "structure_before_relaxing_made_from_the_r2scan_host": {"lattice_angstrom": [[11.917, 0.089, -0.048], [0.1, 10.959, -0.023], [-0.044, -0.022, 11.707]], "positions_angstrom": {"Hf1": [8.77, 1.28, 11.3], "Hf2": [3.52, 7.93, 1.06], "Hf3": [5.63, 10.28, 0.23], "Hf4": [11.68, 1.98, 4.82], "Hf5": [3.83, 9.63, 4.35], "Hf6": [6.43, 8.06, 6.2], "Hf7": [4.87, 8.41, 9.19], "Hf8": [7.52, 6.52, 8.94], "Hf9": [10.15, 3.34, 2.2], "Hf10": [7.11, 8.44, 2.9], "Hf11": [7.24, 3.29, 9.19], "Hf12": [11.33, 5.19, 5.19], "Hf13": [0.29, 3.2, 10.49], "Hf14": [1.76, 10.79, 9.39], "Hf15": [8.92, 8.49, 11.28], "Hf16": [0.06, 0.48, 0.44], "Hf17": [10.35, 4.05, 7.98], "O18": [3.36, 3.97, 8.41], "O19": [3.06, 6.53, 9.05], "O20": [10.43, 0.71, 10.25], "O21": [10.52, 1.32, 3.08], "O22": [12.01, 10.23, 8.63], "O23": [5.75, 6.94, 8.07], "O24": [9.33, 9.65, 9.22], "O25": [10.73, 4.71, 10.14], "O26": [1.11, 6.04, 4.98], "O27": [8.04, 8.33, 4.79], "O28": [8.25, 10.84, 2.82], "O29": [1.53, 7.56, 7.08], "O30": [10.36, 8.79, 5.96], "O31": [9.82, 6.41, 4.9], "O32": [5.85, 2.89, 10.71], "O33": [8.52, 4.91, 8.46], "O34": [10.9, 3.3, 6.06], "O35": [6.68, 6.6, 2.67], "O36": [0.69, 7.6, 9.62], "O37": [2.1, 0.93, 7.92], "O38": [6.04, 6.36, 5.38], "O39": [10.88, 8.17, 11.49], "O40": [10.05, 0.55, 7.5], "O41": [5.52, 9.01, 1.8], "O42": [1.62, 1.9, 5.44], "O43": [7.21, 8.32, 9.88], "O44": [6.12, 0.85, 1.35], "O45": [4.07, 4.96, 10.86], "O46": [11.17, 2.48, 0.46], "O47": [8.79, 6.39, 10.75], "O48": [5.72, 9.12, 4.58], "O49": [7.51, 0.25, 7.24], "O50": [1.34, 0.48, 1.91], "O51": [11.59, 3.72, 3.56], "O52": [8.39, 8.41, 1.4], "O53": [8.7, 1.75, 5.4], "O54": [8.72, 2.66, 7.79], "O55": [5.89, 9.38, 7.68], "O56": [8.45, 2.06, 1.49], "O57": [3.17, 10.62, 5.87], "O58": [5.26, 4.59, 3.55], "O59": [1.71, 7.49, 0.34], "O60": [3.64, 10.64, 0.53], "O61": [10.53, 9.63, 3.43], "O62": [11.61, 11.06, 5.31], "O63": [3.98, 2.03, 6.62], "O64": [7.8, 10.4, 11.31], "O65": [11.17, 5.58, 7.12], "O66": [5.84, 3.29, 7.88], "O67": [8.3, 7.44, 7.07], "O68": [1.64, 4.57, 10.28], "O69": [4.63, 8.21, 11.17], "O70": [11.74, 2.81, 8.69], "O71": [3.7, 0.37, 3.22], "O72": [0.91, 9.76, 11.18], "O73": [3.19, 7.84, 5.03], "O74": [5.96, 4.7, 0.99], "O75": [5.39, 10.35, 9.91], "O76": [4.39, 4.5, 6.05], "O77": [10.21, 10.81, 1.0], "O78": [7.63, 1.3, 9.68], "O79": [8.87, 3.71, 3.67], "O80": [2.84, 9.01, 8.9], "O81": [6.82, 2.05, 3.62], "O82": [2.78, 9.19, 2.49], "O83": [6.51, 5.19, 10.09], "O84": [8.66, 3.46, 10.85], "O85": [9.91, 4.9, 1.0], "O86": [6.94, 3.88, 5.46], "O87": [0.75, 8.63, 4.77], "O88": [1.23, 1.33, 10.74], "O89": [4.13, 6.35, 1.94], "Si90": [8.7, 1.27, 6.96], "Si91": [7.29, 1.24, 2.34], "Si92": [7.84, 2.89, 4.58], "Si93": [0.51, 8.15, 11.15], "Si94": [2.66, 1.13, 6.41], "Si95": [5.55, 4.38, 11.16], "Si96": [5.65, 4.84, 5.11], "Si97": [10.5, 10.73, 8.84], "Si98": [9.23, 7.66, 5.71], "Si99": [9.9, 10.86, 2.62], "Si100": [9.46, 4.92, 11.15], "Si101": [11.31, 9.56, 4.89], "Si102": [1.93, 7.63, 8.61], "Si103": [4.38, 3.44, 7.26], "Si104": [5.5, 5.56, 2.29], "Si105": [2.92, 10.8, 1.99], "Si106": [3.04, 4.97, 9.63], "Si107": [1.69, 7.47, 5.45], "Te108": [7.26, 10.35, 9.0]}}, "gap_in_hse06_ev": 5.92, "gap_in_r2scan_ev": 4.71, "levels": [{"charges": "+2/+1", "above_valence_edge_in_hse06_ev": 0.9, "below_conduction_edge_in_hse06_ev": 5.02, "above_valence_edge_in_r2scan_ev": -0.05, "notes_on_hse06": ["Here a carrier lies mainly on the film's atoms beyond the defect's first neighbours at charge +1, in a trap that the film has anyway or that the defect made."]}, {"charges": "+1/0", "above_valence_edge_in_hse06_ev": 0.74, "below_conduction_edge_in_hse06_ev": 5.18, "above_valence_edge_in_r2scan_ev": -0.03, "notes_on_hse06": ["Here a carrier lies mainly on the film's atoms beyond the defect's first neighbours at charge +1, in a trap that the film has anyway or that the defect made."]}, {"charges": "0/−1", "above_valence_edge_in_hse06_ev": 4.12, "below_conduction_edge_in_hse06_ev": 1.8, "above_valence_edge_in_r2scan_ev": 3.19}, {"charges": "+2/0", "above_valence_edge_in_hse06_ev": 0.82, "below_conduction_edge_in_hse06_ev": 5.1, "above_valence_edge_in_r2scan_ev": -0.04}], "vertical_levels": [{"from_charge": "+2", "to_charge": "+1", "above_valence_edge_in_hse06_ev": 3.86, "below_conduction_edge_in_hse06_ev": 2.06}, {"from_charge": "−1", "to_charge": "0", "above_valence_edge_in_hse06_ev": 2.16, "below_conduction_edge_in_hse06_ev": 3.76}], "states_in_hse06": [{"charge": "+2", "unpaired_electrons": 0, "lowest_of_the_charges_tried_at_fermi_levels": "below 0.82 eV", "formation_energy_in_r2scan_ev": 7.54, "correction_included_in_hse06_ev": 0.58, "bonds_of_the_added_Te": "O at 1.89, O at 1.91, O at 1.91, O at 1.93, O at 1.94, O at 1.96 Å", "other_minima": [{"uncorrected_energy_over_this_in_hse06_ev": 0.38, "unpaired_electrons": 2, "carriers": "some trapped elsewhere in the film"}], "unpaired_electrons_tried_in_either_method": [0, 2], "starts": {"HSE06": 3, "r²SCAN": 17}, "largest_force_ev_per_angstrom": 0.017, "relaxed_positions_of_atoms_that_moved_over_0.15_angstrom": {"Hf1": [9.05, 1.47, 11.43], "Hf7": [4.77, 8.4, 8.96], "Hf9": [10.09, 3.35, 2.35], "Hf15": [9.08, 8.33, 11.47], "O37": [2.2, 1.03, 8.01], "O39": [10.99, 8.12, 11.63], "O41": [5.61, 9.02, 1.64], "O42": [1.62, 2.01, 5.56], "O43": [7.45, 8.42, 9.72], "O44": [6.24, 0.81, 1.2], "O45": [4.11, 5.09, 10.78], "O49": [7.47, -0.07, 7.61], "O52": [8.52, 8.34, 1.53], "O53": [8.24, 1.49, 5.54], "O54": [8.6, 2.52, 7.86], "O55": [5.22, 9.21, 7.27], "O64": [8.02, 10.27, 11.29], "O69": [4.57, 8.46, 11.04], "O75": [5.77, 10.33, 9.72], "O78": [7.74, 1.22, 9.86], "O79": [8.83, 3.51, 3.86], "O86": [6.78, 3.82, 5.44], "Si90": [8.55, 1.13, 7.07], "Si92": [7.65, 2.75, 4.64], "Si97": [10.62, 10.82, 8.8], "Te108": [7.63, 10.33, 9.41]}}, {"charge": "+1", "unpaired_electrons": 1, "carriers": "some trapped elsewhere in the film", "formation_energy_in_r2scan_ev": 7.48, "correction_included_in_hse06_ev": 0.13, "bonds_of_the_added_Te": "O at 1.93, O at 1.95, O at 1.95, O at 2.06 Å", "atoms_with_most_spin": [{"atom": "O64", "spin": 0.81, "from_the_added_atom_angstrom": 3.9, "bonds": "Hf at 2.19, Hf at 2.29, Hf at 2.34 Å"}, {"atom": "O44", "spin": 0.11, "from_the_added_atom_angstrom": 4.7, "bonds": "Si at 1.62, Hf at 2.09, Hf at 2.30 Å"}], "other_minima": [{"uncorrected_energy_over_this_in_hse06_ev": 0.8, "unpaired_electrons": 1, "carriers": "on or beside the defect"}], "unpaired_electrons_tried_in_either_method": [1], "starts": {"HSE06": 3, "r²SCAN": 18}, "largest_force_ev_per_angstrom": 0.021, "relaxed_positions_of_atoms_that_moved_over_0.15_angstrom": {"Hf1": [7.93, 1.5, 11.13], "Hf2": [3.39, 7.9, 1.2], "Hf7": [4.98, 8.43, 9.34], "Hf11": [7.22, 3.44, 8.91], "Hf14": [1.39, 10.71, 9.3], "Hf15": [8.97, 8.35, 11.39], "O18": [3.18, 4.23, 8.27], "O19": [3.16, 6.62, 9.34], "O20": [9.59, 0.84, 10.2], "O22": [11.5, 10.47, 8.74], "O23": [5.79, 7.1, 8.0], "O24": [9.28, 9.27, 9.61], "O26": [0.99, 6.29, 4.93], "O28": [8.42, 10.84, 2.84], "O29": [1.73, 7.39, 7.19], "O30": [10.41, 8.66, 6.08], "O32": [6.17, 2.84, 10.79], "O33": [8.46, 4.97, 8.32], "O37": [1.91, 0.83, 7.86], "O39": [10.88, 7.94, 11.61], "O40": [9.15, 0.03, 7.6], "O42": [1.49, 1.68, 5.31], "O43": [6.81, 8.07, 10.21], "O44": [6.53, 0.81, 1.06], "O45": [4.12, 4.61, 10.8], "O46": [11.39, 2.56, 0.51], "O49": [6.8, 0.8, 6.72], "O50": [1.42, 0.62, 1.96], "O52": [8.43, 8.48, 1.53], "O55": [5.79, 9.56, 7.66], "O56": [8.62, 2.04, 1.37], "O57": [3.4, 10.71, 5.99], "O60": [3.8, 11.06, 0.66], "O61": [10.65, 9.6, 3.63], "O62": [11.27, 11.15, 5.6], "O63": [3.67, 2.23, 6.59], "O64": [7.68, 10.31, 11.34], "O66": [5.58, 3.28, 7.91], "O69": [4.35, 8.44, 11.3], "O71": [3.75, 0.48, 3.37], "O75": [5.22, 10.41, 9.89], "O77": [10.48, 10.54, 1.11], "O78": [7.04, 1.19, 9.24], "O81": [6.87, 1.98, 3.48], "O82": [2.83, 9.36, 2.49], "O83": [6.45, 5.17, 9.92], "O84": [8.58, 3.5, 10.65], "O87": [0.88, 8.94, 5.18], "O88": [1.08, 1.25, 10.65], "Si90": [8.37, 1.24, 6.88], "Si91": [7.53, 1.2, 2.27], "Si97": [9.92, 10.64, 9.02], "Si99": [10.07, 10.74, 2.66], "Si101": [11.3, 9.63, 5.14], "Si102": [2.02, 7.65, 8.73], "Si103": [4.18, 3.61, 7.18], "Si105": [3.01, 11.0, 2.07], "Si107": [1.71, 7.58, 5.57], "Te108": [5.67, 11.44, 8.15]}}, {"charge": "0", "unpaired_electrons": 0, "carriers": "on or beside the defect", "lowest_of_the_charges_tried_at_fermi_levels": "above 0.82 eV and below 4.12 eV", "formation_energy_in_r2scan_ev": 7.46, "bonds_of_the_added_Te": "O at 1.94, O at 1.95, O at 1.95, O at 2.06 Å", "unpaired_electrons_tried_in_either_method": [0, 2], "starts": {"HSE06": 1, "r²SCAN": 33}, "largest_force_ev_per_angstrom": 0.044, "relaxed_positions_of_atoms_that_moved_over_0.15_angstrom": {"Hf1": [8.0, 1.27, 11.13], "Hf4": [11.51, 1.96, 4.83], "Hf7": [5.01, 8.43, 9.35], "Hf11": [7.26, 3.4, 8.99], "Hf14": [1.45, 10.71, 9.31], "O18": [3.19, 4.15, 8.29], "O19": [3.13, 6.56, 9.31], "O20": [9.7, 0.74, 10.19], "O22": [11.6, 10.47, 8.63], "O23": [5.8, 7.1, 8.0], "O24": [9.43, 9.19, 9.51], "O26": [1.01, 6.24, 4.94], "O29": [1.7, 7.41, 7.19], "O30": [10.41, 8.65, 6.08], "O32": [6.19, 2.82, 10.8], "O33": [8.48, 4.95, 8.32], "O39": [10.85, 7.96, 11.61], "O40": [9.2, 0.03, 7.58], "O42": [1.47, 1.73, 5.37], "O43": [6.89, 8.09, 10.18], "O44": [6.27, 0.91, 1.19], "O45": [4.12, 4.59, 10.81], "O46": [11.35, 2.53, 0.51], "O49": [6.84, 0.79, 6.74], "O55": [5.8, 9.57, 7.66], "O56": [8.54, 1.99, 1.37], "O57": [3.34, 10.7, 5.95], "O60": [3.74, 10.84, 0.62], "O61": [10.57, 9.6, 3.62], "O62": [11.3, 11.13, 5.57], "O63": [3.73, 2.22, 6.53], "O64": [7.69, 10.32, 11.43], "O66": [5.62, 3.24, 7.94], "O69": [4.45, 8.35, 11.28], "O75": [5.24, 10.41, 9.9], "O77": [10.42, 10.55, 1.11], "O78": [7.09, 1.16, 9.24], "O83": [6.45, 5.15, 9.94], "O84": [8.62, 3.48, 10.64], "O87": [0.84, 8.89, 5.11], "O88": [1.09, 1.24, 10.66], "Si90": [8.4, 1.23, 6.9], "Si97": [10.02, 10.57, 8.97], "Si101": [11.28, 9.61, 5.1], "Si102": [2.01, 7.62, 8.73], "Si103": [4.23, 3.58, 7.2], "Te108": [5.7, 11.44, 8.18]}}, {"charge": "−1", "unpaired_electrons": 1, "carriers": "on or beside the defect", "lowest_of_the_charges_tried_at_fermi_levels": "above 4.12 eV", "formation_energy_in_r2scan_ev": 10.65, "correction_included_in_hse06_ev": 0.15, "bonds_of_the_added_Te": "O at 1.95, O at 1.97, O at 2.16 Å", "atoms_with_most_spin": [{"atom": "Te108", "spin": 0.59}, {"atom": "O78", "spin": 0.1, "from_the_added_atom_angstrom": 2.6, "bonds": "Hf at 1.89, Hf at 2.03 Å"}], "unpaired_electrons_tried_in_either_method": [1], "starts": {"HSE06": 1, "r²SCAN": 16}, "largest_force_ev_per_angstrom": 0.037, "relaxed_positions_of_atoms_that_moved_over_0.15_angstrom": {"Hf1": [8.6, 1.13, 11.22], "Hf4": [11.49, 1.98, 4.84], "Hf7": [4.99, 8.38, 9.32], "Hf14": [1.61, 10.75, 9.27], "O20": [10.28, 0.61, 10.22], "O22": [11.86, 10.32, 8.45], "O23": [5.84, 7.06, 7.98], "O24": [9.59, 9.2, 9.5], "O26": [1.04, 6.19, 4.95], "O38": [6.22, 6.38, 5.32], "O39": [10.9, 8.01, 11.65], "O40": [9.42, 0.13, 7.63], "O42": [1.45, 1.83, 5.4], "O43": [6.98, 8.16, 10.11], "O49": [7.0, 0.65, 6.76], "O52": [8.52, 8.36, 1.52], "O55": [5.66, 9.5, 7.56], "O60": [3.68, 10.46, 0.61], "O62": [11.38, 11.11, 5.49], "O63": [3.78, 2.27, 6.46], "O64": [7.8, 10.32, 11.5], "O66": [5.79, 3.09, 7.89], "O72": [0.79, 9.74, 11.08], "O75": [5.12, 10.33, 9.91], "O76": [4.55, 4.66, 6.13], "O87": [0.83, 8.83, 4.93], "Si90": [8.5, 1.26, 6.95], "Si97": [10.31, 10.5, 8.9], "Te108": [5.72, 11.36, 8.11]}}]}